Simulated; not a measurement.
{"material": "amorphous SiO₂/largely crystalline HfO₂ with an oxide layer of 50% Na and 50% Tc, at 10.9×10¹⁴ cations/cm²", "family": "thinner and thicker dipole layers between amorphous silica and largely crystalline hafnia", "design": {"dopant": "Na", "codopant": "Tc", "share": 50, "cations": 12}, "added_cations_1e14_per_cm2": {"Na": 5.44, "Tc": 5.44}, "method": "Learned potentials made this structure. NEP89 quenched the two films, and PET-MAD relaxed them, and then, with every mass set to 25 u, melted the middle of the stack at 5000 K, held it at 3200 K for 4.5 ps, cooled it to 1400 K in 9 ps and then to 100 K, and relaxed it. r²SCAN at 500 eV (PAW, Γ point, dipole correction) then relaxed it for up to 12 steps, towards 0.12 eV/Å. Atoms tagged 0 stayed where the potentials put them, and those tagged 2 moved as one body. The undoped stacks' and crystalline oxides' values were calculated beforehand in the DFT code, with the same PAW files. A threshold shift is the vacuum step of a blank, which is the same stack with a layer of HfO₂, less this stack's. In trials with Tc alone, at eight cations a cell, no chain of bonds joined the silica to the hafnia in 8 of 11 cells. The shift of such a cell is that of two separate faces with the oxide between them, and not of a bonded gate stack. The blank's layer has as many cations as this one. What HSE06 adds to the blank is taken from a blank with eight. No cell was tested for whether bonds still join the silica to the hafnia.", "check_against_measurements": "At this dose the method failed its check. With La, Al and Y, mean shifts from the blank were 0.37 V off, where predicting no shift gives 0.29, though the three came out in the measured order. From the stack with no layer, which wasn't the check's zero, they were 0.20 V off. The measured values were interpolated or scaled from other doses, and the other elements and quantities are unchecked at this one. No measured shift was compared for Na. No measured shift was compared for Tc.", "limits": "There is no silicon channel, gate metal or fixed charge, and the layer was put at the interface by hand. The potentials have no explicit long-range electrostatics. PET-MAD's energies favour large dipoles more than r²SCAN's do, so it probably exaggerates differences between layers. The slab's free faces can set its gap. The melt's height is fixed by an assumed volume for each oxide, which the added thickness mostly repeats.", "note": "This is one small glass. Its step scatters from glass to glass by 0.6 to 1.2 V, depending on the layer, so only the mean of many is a prediction. A state's shares are as the DFT code divides it among the atoms, and another division would give other shares.", "zero_of_the_shifts": "The blank only adds HfO₂ to HfO₂, which should shift nothing, yet its vacuum step lies 0.41 ± 0.05 V from that of the stack with no layer, for an unknown cause. So the zero of these shifts is unsure by about that much, and those from the blank were mostly more negative than the measured ones.", "r2SCAN": {"vacuum_step_hafnia_less_silica_eV": 0.344, "slab_gap_eV": 1.184, "highest_filled_state_shares": {"Si": 0.0, "O": 0.95, "Hf": 0.04, "Na": 0.0, "Tc": 0.0}, "lowest_empty_state_shares": {"Si": 0.0, "O": 0.49, "Hf": 0.02, "Na": 0.01, "Tc": 0.48}, "threshold_shift_V": -1.659, "largest_force_left_eV_per_angstrom": 0.116, "dopants": {"Na": {"effective_coordination_number": 4.94, "oxygen_bond_angstrom": 2.39, "share_of_its_oxygens_on_Si": 0.04, "share_of_its_oxygens_on_Hf": 0.43}, "Tc": {"effective_coordination_number": 3.97, "oxygen_bond_angstrom": 1.713, "share_of_its_oxygens_on_Si": 0.0, "share_of_its_oxygens_on_Hf": 0.25}}, "Si_O_Si_bridges": 48, "oxygens_on_one_Si": 0, "O_O_bonds": 0}, "structure_from_the_learned_potentials": {"cell_angstrom": [10.5, 10.5, 32.0], "elements": "Si Si Si Si O Si O O O O O O O O Si O Si O O O O Si Si O Si O Si Si O Si O Si O O Si O O Si Si O Si O O O Si O Si O O O O O O O O Si O O O Si O O O O O O Si O O O Si O O O O Hf Hf Hf O O Hf O Hf O Hf O O Hf O O Hf Hf O O Hf Hf O O Hf Hf O O O O Hf O O Hf O Hf O O Hf O O O O O O O Hf O O O O Hf Hf O O O O O Hf Hf O O O O O O O O Hf Hf O Na O Na Tc O O O Na Tc O Na O Na O O O O O O O Tc Tc Tc O Tc O O O O O O Na O O O", "tags": "101101010100101010011001100100000010100100011100110111110010110101011110122222222111122111122121111111221112212121212212111211212211122212122222111111111111111111111111111111111111", "positions_angstrom": [[5.172, 10.048, 11.734], [0.029, 0.477, 6.204], [3.912, 2.094, 11.568], [1.385, 1.145, 9.878], [0.359, 4.674, 5.564], [9.278, 2.521, 10.966], [9.82, 3.483, 7.586], [8.627, 1.221, 11.706], [0.684, 6.24, 7.774], [6.784, 9.81, 11.895], [0.181, 1.954, 5.552], [3.672, 9.9, 7.856], [10.25, 7.622, 9.97], [10.15, 7.222, 5.575], [4.451, 3.952, 9.466], [7.643, 7.976, 5.653], [10.281, 6.225, 9.107], [6.54, 6.491, 7.451], [8.519, 3.264, 5.284], [4.855, 10.236, 10.151], [1.438, 8.169, 12.025], [5.299, 6.483, 8.463], [2.772, 0.63, 7.254], [3.583, 3.46, 12.447], [8.287, 10.146, 11.345], [7.267, 3.893, 7.506], [9.726, 9.904, 8.724], [2.882, 4.781, 11.73], [4.418, 3.445, 7.955], [9.18, 8.419, 6.08], [9.658, 9.838, 5.404], [4.358, 3.107, 6.385], [4.987, 6.878, 5.373], [2.139, 1.494, 8.482], [10.48, 5.024, 11.757], [1.559, 10.446, 6.412], [4.192, 8.833, 12.27], [0.732, 6.16, 6.144], [6.57, 6.749, 5.863], [5.302, 7.993, 9.021], [3.713, 6.039, 6.035], [9.44, 8.628, 7.699], [3.912, 6.239, 7.639], [4.875, 2.671, 10.375], [4.168, 9.128, 9.193], [3.357, 6.336, 11.902], [8.556, 4.02, 8.461], [9.779, 0.637, 7.648], [4.748, 0.977, 12.412], [9.929, 6.462, 12.276], [2.232, 6.563, 5.642], [0.219, 2.164, 10.332], [5.418, 5.277, 9.55], [9.367, 9.096, 11.996], [8.342, 3.124, 9.792], [10.39, 7.896, 11.596], [7.074, 5.351, 5.213], [8.817, 5.601, 8.784], [9.511, 3.745, 12.047], [9.993, 3.36, 5.975], [0.364, 5.152, 10.189], [2.542, 1.333, 11.034], [3.708, 4.437, 5.687], [0.608, 10.195, 9.632], [3.584, 1.677, 6.296], [1.409, 4.673, 12.443], [7.146, 3.866, 5.881], [3.028, 4.433, 10.138], [2.991, 8.341, 10.01], [8.454, 10.011, 9.731], [2.994, 7.915, 11.592], [5.812, 2.971, 5.651], [7.34, 2.462, 22.51], [0.762, 6.637, 26.734], [7.765, 6.637, 26.727], [4.265, 0.018, 25.257], [6.014, 2.683, 26.357], [7.764, 0.02, 25.258], [6.014, 4.153, 24.964], [9.517, 6.682, 24.772], [9.514, 2.682, 26.364], [2.019, 6.946, 17.814], [4.425, 7.863, 20.584], [7.601, 5.434, 23.184], [1.251, 7.333, 19.794], [6.016, 6.681, 24.771], [9.515, 4.154, 24.973], [2.824, 2.101, 22.678], [8.929, 4.108, 16.185], [4.422, 5.164, 23.182], [6.46, 5.455, 19.505], [7.765, 5.268, 25.254], [7.76, 3.83, 26.784], [0.675, 8.468, 21.569], [0.765, 5.27, 25.26], [6.113, 4.138, 22.205], [3.37, 7.871, 22.437], [9.398, 0.45, 20.997], [9.483, 5.212, 22.036], [2.273, 9.61, 22.151], [0.045, 5.966, 20.537], [9.944, 3.302, 22.129], [2.511, 1.434, 24.774], [2.513, 9.406, 24.973], [9.394, 9.018, 20.818], [2.576, 0.886, 21.163], [6.379, 4.762, 14.712], [0.762, 0.02, 25.26], [6.016, 1.43, 24.774], [6.694, 7.499, 22.803], [2.511, 6.685, 24.776], [4.786, 2.517, 22.542], [4.264, 5.269, 25.256], [0.736, 5.554, 23.168], [4.266, 6.635, 26.73], [5.838, 6.429, 21.41], [9.513, 9.405, 24.968], [4.265, 3.828, 26.783], [5.807, 9.037, 21.738], [6.015, 9.403, 24.967], [5.972, 0.805, 22.608], [8.432, 7.67, 21.961], [7.648, 9.22, 19.373], [0.764, 1.388, 26.735], [4.918, 9.642, 18.949], [9.254, 1.557, 22.621], [2.514, 2.682, 26.36], [4.273, 6.101, 15.944], [7.763, 9.079, 26.785], [0.761, 9.08, 26.785], [10.218, 8.448, 19.114], [2.072, 7.52, 15.067], [2.628, 5.8, 22.514], [2.513, 7.933, 26.361], [4.265, 9.077, 26.784], [0.764, 3.83, 26.787], [7.755, 0.014, 23.175], [7.764, 1.388, 26.734], [4.074, 0.121, 23.159], [4.264, 1.386, 26.729], [2.514, 4.155, 24.971], [9.514, 1.434, 24.778], [6.015, 7.931, 26.357], [9.513, 7.932, 26.358], [2.71, 8.887, 20.097], [1.224, 3.175, 14.273], [6.781, 0.794, 17.759], [4.152, 8.144, 17.173], [1.403, 6.469, 16.196], [5.352, 4.076, 20.324], [5.279, 6.998, 18.96], [2.799, 1.801, 15.047], [2.325, 0.402, 18.963], [6.429, 10.445, 19.163], [9.142, 9.786, 16.079], [8.723, 7.981, 17.418], [6.077, 4.604, 17.527], [3.154, 3.973, 19.691], [6.825, 7.04, 16.256], [2.428, 3.824, 21.904], [0.87, 0.343, 23.135], [0.807, 9.879, 14.352], [10.042, 1.74, 15.079], [8.656, 2.982, 18.657], [7.806, 4.779, 20.837], [4.056, 1.413, 16.137], [5.901, 5.616, 16.093], [9.239, 4.34, 17.852], [8.344, 5.781, 18.391], [0.042, 0.165, 15.631], [10.221, 6.715, 16.183], [3.665, 1.978, 17.725], [6.257, 1.042, 20.492], [4.251, 10.213, 16.194], [1.126, 0.249, 16.967], [1.71, 4.875, 15.678], [7.713, 2.518, 15.075], [5.493, 2.149, 15.58], [0.423, 4.461, 18.098], [2.929, 6.251, 20.527]]}, "structure_after_r2SCAN": {"cell_angstrom": [10.5, 10.5, 32.0], "elements": "Si Si Si Si O Si O O O O O O O O Si O Si O O O O Si Si O Si O Si Si O Si O Si O O Si O O Si Si O Si O O O Si O Si O O O O O O O O Si O O O Si O O O O O O Si O O O Si O O O O Hf Hf Hf O O Hf O Hf O Hf O O Hf O O Hf Hf O O Hf Hf O O Hf Hf O O O O Hf O O Hf O Hf O O Hf O O O O O O O Hf O O O O Hf Hf O O O O O Hf Hf O O O O O O O O Hf Hf O Na O Na Tc O O O Na Tc O Na O Na O O O O O O O Tc Tc Tc O Tc O O O O O O Na O O O", "tags": "101101010100101010011001100100000010100100011100110111110010110101011110122222222111122111122121111111221112212121212212111211212211122212122222111111111111111111111111111111111111", "positions_angstrom": [[5.191, 10.057, 11.718], [0.029, 0.477, 6.204], [3.919, 2.095, 11.563], [1.387, 1.147, 9.882], [0.359, 4.674, 5.564], [9.287, 2.524, 10.966], [9.82, 3.483, 7.586], [8.656, 1.211, 11.688], [0.684, 6.24, 7.774], [6.8, 9.812, 11.876], [0.181, 1.954, 5.552], [3.672, 9.9, 7.856], [10.26, 7.623, 9.963], [10.15, 7.222, 5.575], [4.452, 3.954, 9.467], [7.643, 7.976, 5.653], [10.286, 6.219, 9.115], [6.54, 6.491, 7.451], [8.519, 3.264, 5.284], [4.877, 10.245, 10.132], [1.451, 8.135, 12.022], [5.299, 6.483, 8.463], [2.772, 0.63, 7.254], [3.602, 3.47, 12.424], [8.306, 10.145, 11.344], [7.267, 3.893, 7.506], [9.726, 9.904, 8.724], [2.894, 4.785, 11.724], [4.418, 3.445, 7.955], [9.18, 8.419, 6.08], [9.658, 9.838, 5.404], [4.358, 3.107, 6.385], [4.987, 6.878, 5.373], [2.139, 1.494, 8.482], [10.486, 5.021, 11.763], [1.559, 10.446, 6.412], [4.221, 8.835, 12.231], [0.732, 6.16, 6.144], [6.57, 6.749, 5.863], [5.3, 7.994, 9.012], [3.713, 6.039, 6.035], [9.44, 8.628, 7.699], [3.912, 6.239, 7.639], [4.875, 2.668, 10.361], [4.172, 9.134, 9.197], [3.384, 6.337, 11.879], [8.556, 4.02, 8.461], [9.779, 0.637, 7.648], [4.76, 0.979, 12.394], [9.924, 6.459, 12.267], [2.232, 6.563, 5.642], [0.225, 2.171, 10.318], [5.427, 5.274, 9.541], [9.386, 9.094, 11.988], [8.347, 3.112, 9.781], [10.401, 7.885, 11.595], [7.074, 5.351, 5.213], [8.817, 5.601, 8.784], [9.515, 3.749, 12.029], [9.993, 3.36, 5.975], [0.37, 5.149, 10.189], [2.553, 1.328, 11.023], [3.708, 4.437, 5.687], [0.609, 10.198, 9.624], [3.584, 1.677, 6.296], [1.423, 4.688, 12.434], [7.146, 3.866, 5.881], [3.029, 4.442, 10.125], [2.992, 8.354, 10.007], [8.455, 10.002, 9.724], [3.013, 7.914, 11.591], [5.812, 2.971, 5.651], [8.34, 2.384, 22.172], [1.77, 6.556, 26.406], [8.773, 6.556, 26.399], [5.273, -0.063, 24.929], [7.022, 2.602, 26.029], [8.772, -0.061, 24.93], [7.022, 4.072, 24.637], [10.524, 6.601, 24.444], [10.521, 2.601, 26.036], [3.066, 7.112, 17.442], [5.438, 7.784, 20.232], [8.59, 5.356, 22.842], [2.258, 7.282, 19.486], [7.023, 6.6, 24.444], [10.523, 4.072, 24.645], [3.818, 2.026, 22.367], [10.093, 4.406, 15.776], [5.432, 5.094, 22.844], [7.457, 5.379, 19.189], [8.773, 5.187, 24.926], [8.768, 3.749, 26.457], [1.692, 8.41, 21.232], [1.773, 5.189, 24.932], [7.102, 4.056, 21.866], [4.38, 7.782, 22.093], [10.478, 0.395, 20.666], [10.486, 5.157, 21.723], [3.307, 9.544, 21.843], [1.042, 5.915, 20.218], [10.931, 3.241, 21.801], [3.519, 1.353, 24.447], [3.521, 9.325, 24.645], [10.404, 8.961, 20.512], [3.566, 0.82, 20.85], [7.351, 4.679, 14.357], [1.77, -0.061, 24.932], [7.024, 1.349, 24.446], [7.686, 7.4, 22.464], [3.518, 6.603, 24.448], [5.788, 2.443, 22.213], [5.272, 5.188, 24.928], [1.741, 5.474, 22.834], [5.274, 6.554, 26.402], [6.842, 6.332, 21.055], [10.521, 9.324, 24.64], [5.273, 3.747, 26.455], [6.811, 8.94, 21.382], [7.023, 9.321, 24.64], [6.98, 0.74, 22.307], [9.422, 7.589, 21.609], [8.693, 9.328, 19.014], [1.772, 1.307, 26.407], [5.975, 9.616, 18.573], [10.268, 1.492, 22.298], [3.522, 2.601, 26.032], [5.336, 6.131, 15.633], [8.771, 8.998, 26.457], [1.769, 8.999, 26.458], [11.226, 8.405, 18.8], [3.23, 7.944, 14.789], [3.631, 5.718, 22.185], [3.521, 7.852, 26.033], [5.273, 8.996, 26.456], [1.772, 3.749, 26.459], [8.772, -0.056, 22.832], [8.772, 1.306, 26.406], [5.081, 0.042, 22.829], [5.271, 1.305, 26.401], [3.522, 4.074, 24.643], [10.522, 1.352, 24.45], [7.022, 7.85, 26.029], [10.521, 7.85, 26.03], [3.744, 8.84, 19.769], [1.459, 3.463, 14.481], [7.705, 0.937, 17.441], [5.188, 8.215, 16.843], [2.445, 6.842, 15.796], [6.345, 3.995, 19.963], [6.332, 6.967, 18.593], [3.134, 1.984, 14.997], [2.712, 0.344, 18.805], [7.424, 10.491, 18.811], [9.578, 9.792, 15.86], [9.632, 7.983, 17.191], [7.206, 4.559, 17.136], [4.11, 3.836, 19.401], [7.938, 6.976, 15.81], [3.429, 3.746, 21.588], [1.891, 0.268, 22.812], [1.243, 10.042, 14.133], [10.389, 1.814, 15.019], [9.91, 3.048, 18.141], [8.82, 4.709, 20.477], [4.418, 1.581, 16.052], [6.951, 5.595, 15.721], [10.384, 4.518, 17.465], [9.383, 5.83, 18.084], [0.454, 0.229, 15.458], [11.282, 7.192, 15.778], [4.032, 2.098, 17.655], [7.225, 1.023, 20.172], [4.673, 10.388, 16.061], [1.52, 0.298, 16.802], [2.68, 5.276, 15.17], [8.21, 2.541, 15.672], [5.847, 2.356, 15.527], [1.549, 4.79, 17.696], [3.928, 6.184, 20.176]]}, "run_times": ["melt and quench of 2 cells with the learned potential PET-MAD, 64 runs (180 atoms): 3,535 to 6,091 s each on 4 vCPUs (AMD EPYC).", "r²SCAN relaxation, 128 runs (180 atoms): 208 to 1,401 s each on 16 vCPUs (AMD EPYC, Intel Xeon).", "HSE06 single point (180 atoms): 2,008 s on 16 vCPUs (AMD EPYC)."]}